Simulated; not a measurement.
{"formula": "Sn5O6", "space_group": "P2_1/c", "property": "Seebeck coefficient against doping and temperature", "of": {"carriers": "holes"}, "method": {"name": "Boltzmann equation at a constant relaxation time, on HSE06's bands with spin–orbit coupling, as our own script fitted them to its levels and r²SCAN's", "program": "The DFT code and BoltzTraP2 26.3.1", "known_error": "In our only tests with gaps over 1 eV in r²SCAN, on three oxides and TiCoSb, whose gaps reach 2.2 eV, it fell short of all 14 measured coefficients, typically by a third. Our checks add no k-points between the lines that a note describes, so a value can occasionally be off by several times what they show, above all where many bands cross near an edge, as in a supercell."}, "notes": ["Each mass is that of one parabolic band with as many holes and the same conductivity or Seebeck coefficient.", "The values without an axis are for grains of all orientations side by side. In so low a symmetry the axes are the conductivity's principal ones, which are found anew at each doping and temperature.", "While one sign of carrier conducts, the coefficient depends on how the relaxation time changes with energy, and not on its length. The second set of values has scattering in proportion to the density of states, which in doped crystals missed measurements by more, nearly always falling short, and sometimes had the wrong sign.", "The highest power factor is sought among the dopings of 10¹⁷ to 10²¹ per cm³ that give the coefficient the carriers' own sign, and leave the Fermi level within 0.5 eV of the gap.", "Doping only moves the Fermi level in the static crystal's bands, which is crude at 10²¹ per cm³. Phonon drag and polarons are left out, and whether the crystal can be so doped or so heated isn't calculated.", "The remaining notes are on the crystal's structure and ground state.", "The gap in r²SCAN+rVV10 is typically 20 to 30% too narrow, by our tests."], "values": {"net_doping_per_cm3": [1e+18, 1e+19, 1e+20, 1e+21], "seebeck_coefficient_microvolt_per_K": {"300 K": [558, 361, 184, 57], "600 K": [662, 464, 271, 96], "900 K": [709, 511, 314, 127]}, "seebeck_coefficient_with_scattering_by_density_of_states_microvolt_per_K": {"300 K": [484, 288, 107, 39], "600 K": [588, 390, 200, 68], "900 K": [653, 455, 262, 102]}, "seebeck_coefficient_by_axis_microvolt_per_K": {"best conducting": {"300 K": [546, 349, 170, 68], "600 K": [680, 482, 289, 114], "900 K": [731, 533, 336, 150]}, "second": {"300 K": [568, 372, 196, 38], "600 K": [638, 440, 245, 63], "900 K": [675, 476, 279, 81]}, "third": {"300 K": [575, 379, 202, 71], "600 K": [684, 486, 292, 111], "900 K": [727, 529, 332, 138]}}, "conductivity_over_relaxation_time_1e18_per_ohm_m_s": {"300 K": [0.038, 0.38, 3.6, 25], "600 K": [0.03, 0.3, 2.9, 22], "900 K": [0.024, 0.24, 2.4, 20]}, "conductivity_over_relaxation_time_by_axis_1e18_per_ohm_m_s": {"best conducting": {"300 K": [0.057, 0.57, 5.2, 36], "600 K": [0.039, 0.39, 3.9, 34], "900 K": [0.035, 0.35, 3.5, 32]}, "second": {"300 K": [0.045, 0.44, 4.4, 28], "600 K": [0.039, 0.39, 3.6, 23], "900 K": [0.028, 0.28, 2.7, 18]}, "third": {"300 K": [0.012, 0.12, 1.2, 10], "600 K": [0.011, 0.11, 1.1, 9.6], "900 K": [0.0098, 0.098, 0.97, 8.7]}}, "fermi_level_below_the_valence_band_top_eV": {"300 K": [-0.1, -0.04, 0.03, 0.16], "600 K": [-0.27, -0.15, -0.02, 0.15], "900 K": [-0.46, -0.28, -0.1, 0.12]}, "conductivity_mass_in_electron_masses": {"300 K": [0.74, 0.75, 0.79, 1.1], "600 K": [0.95, 0.95, 0.99, 1.3], "900 K": [1.2, 1.2, 1.2, 1.4]}, "seebeck_mass_in_electron_masses": {"300 K": [1.6, 1.7, 1.8, 1.9], "600 K": [1.8, 1.8, 1.9, 1.7], "900 K": [1.8, 1.8, 1.8, 1.6]}, "highest_power_factor_over_relaxation_time_1e10_W_per_m_K2_s": {"300 K": 14, "600 K": 28, "900 K": 36}, "doping_at_that_power_factor_per_cm3": {"300 K": 3e+20, "600 K": 4e+20, "900 K": 5e+20}, "seebeck_coefficient_at_that_power_factor_microvolt_per_K": {"300 K": 122, "600 K": 169, "900 K": 178}, "gap_of_these_bands_eV": 2.12}, "structure": {"cell": {"a": 13.536, "b": 4.845, "c": 5.771, "beta": 91.93}, "sites": [["Sn", "2a", 0, 0, 0], ["Sn", "4e", 0.1954, 0.0015, 0.345], ["Sn", "4e", 0.4009, -0.0014, 0.8217], ["O", "4e", 0.0578, 0.1981, 0.2908], ["O", "4e", 0.1386, 0.6808, 0.5363], ["O", "4e", 0.4573, 0.1853, 0.1266]], "relaxed_in": "r²SCAN+rVV10", "starting_structure": "a calculated one from the Materials Project"}, "ground_state": {"method": "r²SCAN+rVV10", "program": "dft", "energy_above_hull_meV_per_atom": 38, "magnetic_order": "none"}, "notes_on_the_results": {"notes": ["The bands are r²SCAN's, corrected by a fit to HSE06's own levels at 36 k-points. Near the edges the fit misses a point that is left out of it by about 2 meV, on average.", "The bands have a gap of 2.12 eV, against a gap of 1.77 eV in r²SCAN with spin–orbit coupling.", "The sums count the calculated bands' states within 1.2 eV of the band edges, with BoltzTraP2's limit on the Fermi function's argument (fd._FD_XMAX) set to 60. For the second set, our script finds the mean squared velocity at each energy in bins of 0.005 meV, on up to eight randomly shifted k-meshes.", "BoltzTraP2 interpolated the bands from 1,398 k-points that symmetry leaves distinct, and misses further points near the edges by about 1 meV. The crystal's lattice planes lie up to 13.5 Å apart, so each k-point near a band edge was put on a line of 16 across the zone, at right angles to those planes. As a check, the sums were repeated with lines of half as many, and with a Fourier series that is smoother from one line to the next, each time with other random shifts. That changes the given tables of Seebeck coefficients and conductivities by 1% or less, with a coefficient's size taken as at least 86 μV/K and at most 500."]}, "run_times": {"this_property": ["r²SCAN single point, 2 runs (22 atoms): 8 s (24 k-points) and 29 s (100 k-points) on 4 vCPUs.", "r²SCAN single point with band energies, 2 runs (22 atoms, 24 k-points): 26 s (bands at 48 k-points) and 33 s (bands at 72 k-points) on 4 vCPUs (Intel Xeon 6975P-C).", "r²SCAN single point with band energies (22 atoms, 24 k-points, bands at 15 k-points): 3 s on one H100 GPU.", "r²SCAN+SOC single point with band energies, 9 runs (22 atoms, 24 k-points): from 15 s (bands at 6 k-points) to 81 s (bands at 74 k-points) on 16 vCPUs, summing to 5.7 min.", "Gaussian-process model of a hybrid's correction to the bands, 3 runs: 2 s each on 4 vCPUs (AMD EPYC), summing to 6 s.", "HSE06+SOC single point with band energies, 4 runs (22 atoms, 12 k-points, light settings): from 53 s (bands at 6 k-points) to 77 s (bands at 9 k-points) on 32 vCPUs, summing to 4.0 min.", "r²SCAN+SOC single point with band energies, 14 runs (22 atoms, 24 k-points): from 47 s (bands at 72 k-points) to 2.6 min (bands at 71 k-points) on 16 vCPUs (Intel Xeon), summing to 25 min.", "BoltzTraP2, band interpolation and Boltzmann transport, 3 runs (22 atoms, 8 bands): from 7 s (706 irreducible k-points) to 23 s (1,398 irreducible k-points) on 4 vCPUs (AMD EPYC), summing to 52 s.", "Together these used 11 vCPU-hours and 3 s of an H100."]}}